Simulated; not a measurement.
{"formula": "La2GaN3", "space_group": "C2/c", "property": "spin–orbit splittings at the band edges", "method": {"name": "r²SCAN with spin–orbit coupling", "program": "dft", "known_error": "In our tests on 11 semiconductors with no atom heavier than tellurium, r²SCAN's split-off energies were typically 5% under the measured ones (in Carrier and Wei, arXiv:cond-mat/0403409), while its gaps are usually too narrow, and its spin splittings have had only one test against measurement (Sakano et al., arXiv:1205.3005)."}, "notes": ["The bands, and so the gap, were made self-consistent with spin–orbit coupling, with no atom moved.", "The crystal has an inversion, which with time reversal keeps every level twofold, so no band's spins are split.", "Coordinates of k are in the reciprocal axes of the conventional cell.", "The remaining notes are on the crystal's structure and ground state.", "The gap in r²SCAN is typically 20 to 30% too narrow, by our tests."], "structure": {"cell": {"a": 5.714, "b": 10.932, "c": 11.993, "beta": 93.48}, "sites": [["La", "8f", 0.2391, 0.1053, 0.4252], ["La", "8f", 0.2395, 0.2068, 0.8491], ["Ga", "8f", 0.2308, 0.4985, 0.3372], ["N", "4e", 0, 0.5982, 0.25], ["N", "4e", 0, 0.9926, 0.25], ["N", "8f", 0.1741, 0.3229, 0.3703], ["N", "8f", 0.2176, 0.1005, 0.0286]], "relaxed_in": "r²SCAN", "starting_structure": "a calculated one from the Materials Project"}, "values": {"r²SCAN_gap_without_the_coupling_eV": 2.08, "r²SCAN_gap_with_the_coupling_eV": 2.08, "valence_top_at": "Γ", "conduction_bottom_at": "near k = (0.05, 0.99, −0.04)", "valence_spin_splitting_meV": 0, "valence_spin_splitting_coefficient_α_eV_Å": 0, "conduction_spin_splitting_meV": 0, "conduction_spin_splitting_coefficient_α_eV_Å": 0}, "ground_state": {"method": "r²SCAN", "program": "dft", "energy_above_hull_meV_per_atom": 0, "magnetic_order": "none"}, "notes_on_the_results": {"notes": ["Without the coupling, neither edge is a threefold level that lies clear of the other bands, so no split-off energy is given."]}, "run_times": {"this_property": ["r²SCAN+SOC single point with band energies (24 atoms, 30 k-points, with a search for the band edges over many further k-points): 46 s on 16 vCPUs (AMD EPYC)."]}}